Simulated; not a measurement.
{"formula": "C13H12O4", "space_group": "P2_1", "property": "effective masses", "method": {"name": "r²SCAN+rVV10 without spin–orbit coupling or phonons, as the bare bands' conductivity masses, averaged over each edge's carriers at 300 K", "program": "The DFT code and BoltzTraP2 26.3.1"}, "notes": ["A carrier's mass is the harmonic mean over directions.", "The distance to the next band is the least at one k-point, among the states within 0.1 eV of the edge.", "A density-of-states mass gives the effective density of states at 300 K, and can lie under the conductivity mass where a band isn't parabolic.", "Values are capped at 50 mₑ. A heavier mass is only rough, and the interpolation's noise can make it far too light.", "Coordinates of k are in the reciprocal axes of the conventional cell.", "The remaining notes are on the crystal's structure and ground state.", "In a crystal of molecules, the gap in r²SCAN+rVV10 was typically 35 to 45% narrower than by G₀W₀ in our tests."], "structure": {"cell": {"a": 9.63, "b": 4.61, "c": 11.672, "beta": 99.41}, "sites": [["C", "2a", 0.0516, -0.0201, 0.2902], ["C", "2a", 0.116, 0.1541, 0.3968], ["C", "2a", 0.163, 1, 0.0476], ["C", "2a", 0.1818, 0.8387, 0.2533], ["C", "2a", 0.2086, 0.1575, 0.9595], ["C", "2a", 0.2387, 0.0059, 0.1603], ["C", "2a", 0.2417, 0.9719, 0.4493], ["C", "2a", 0.2791, 0.8086, 0.6383], ["C", "2a", 0.331, 0.3231, 0.983], ["C", "2a", 0.3623, 0.1669, 0.1829], ["C", "2a", 0.3575, 0.1407, 0.5208], ["C", "2a", 0.3758, 0.0528, 0.6309], ["C", "2a", 0.4082, 0.3249, 0.0945], ["H", "2a", -0.0022, 0.1214, 0.2216], ["H", "2a", 0.0437, 0.1942, 0.4574], ["H", "2a", 0.0679, 0.8697, 0.0289], ["H", "2a", 0.1314, 0.3646, 0.6846], ["H", "2a", 0.1549, 0.3619, 0.3712], ["H", "2a", 0.1567, 0.6172, 0.223], ["H", "2a", 0.1496, 0.1491, 0.872], ["H", "2a", 0.3657, 0.4494, 0.9147], ["H", "2a", 0.4103, 0.3145, 0.4829], ["H", "2a", 0.423, 0.1663, 0.2697], ["H", "2a", 0.4478, 0.1357, 0.7043], ["H", "2a", 0.5054, 0.4474, 0.1118], ["O", "2a", 0.0422, 0.2625, 0.6825], ["O", "2a", 0.2028, 0.7604, 0.5322], ["O", "2a", 0.2652, 0.6593, 0.7212], ["O", "2a", 0.2859, 0.8199, 0.3582]], "relaxed_in": "r²SCAN+rVV10", "starting_structure": "a measured one from the Crystallography Open Database"}, "values": {"electron_mass_mₑ": 15, "electron_masses_by_direction_mₑ": {"along b": 5.8, "at 13° from a": 48, "at 13° from the normal to the ab plane": "over 50"}, "electron_density_of_states_mass_mₑ": 8.3, "effective_density_of_conduction_states_at_300_K_per_cm3": 6e+20, "conduction_bottom_at": "Γ", "distance_to_the_next_conduction_band_eV": 0.14, "hole_mass_mₑ": 4.5, "hole_masses_by_direction_mₑ": {"along b": 1.5, "at 12° from a": "over 50", "at 12° from the normal to the ab plane": "over 50"}, "hole_density_of_states_mass_mₑ": 10, "effective_density_of_valence_states_at_300_K_per_cm3": 8.1e+20, "valence_top_at": "zone-boundary point k = (0.5, 0.5, 0)", "distance_to_the_next_valence_band_eV": 0.0}, "ground_state": {"method": "r²SCAN+rVV10", "program": "dft", "energy_above_hull_meV_per_atom": 225, "magnetic_order": "none"}, "notes_on_the_results": {"notes": ["Electrons, whose edge lies at Γ: 5.76 mₑ along b, 48.4 at 13° from a and 85 at 13° from the normal to the ab plane, with a harmonic mean of 14.6. Their density-of-states mass, with all bands and valleys, is 8.27 mₑ. At the edge's own wavevector, the next band lies 0.23 eV higher. Among the states within 0.1 eV of the edge, that vertical distance falls to about 0.14 eV.", "Holes, whose edge lies at the zone-boundary point k = (0.5, 0.5, 0): 1.51 mₑ along b, 210 at 12° from a and 600 at 12° from the normal to the ab plane, with a harmonic mean of 4.49. Their density-of-states mass, with all bands and valleys, is 10.1 mₑ. Two bands meet at the edge, to within 5 meV.", "The remaining notes are on the crystal's structure and ground state.", "Its volume ends 8% smaller than in the measured structure from which it began. The calculation leaves out thermal and zero-point expansion."], "on_the_method": {"known_error": "We have no test on crystals of molecules or on bands as narrow as its electrons' and holes', whose masses depend strongly on the functional, and whose real carriers often hop as small polarons."}}, "run_times": {"this_property": ["r²SCAN+rVV10 single point with band energies, 4 runs (58 atoms, 24 k-points): from 23 s (bands at 39 k-points) to 1.9 min (bands at 320 k-points) on 16 vCPUs, summing to 4.6 min.", "BoltzTraP2, band interpolation and Boltzmann transport (58 atoms, 5 bands, 126 irreducible k-points): 3 s on 4 vCPUs (AMD EPYC).", "Together these used 74 vCPU-minutes."]}}